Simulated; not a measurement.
{"formula": "SeO2", "space_group": "P4_2/mbc", "property": "effective masses", "method": {"name": "r²SCAN+rVV10 without spin–orbit coupling or phonons, as the bare bands' conductivity masses, averaged over each edge's carriers at 300 K", "program": "The DFT code and BoltzTraP2 26.3.1", "known_error": "In our tests against HSE06 with spin–orbit coupling, r²SCAN's mean masses were 8% off for the electrons of 12 semiconductors and 13% off for the holes of nine, which were mostly too light."}, "notes": ["A carrier's mass is the harmonic mean over directions.", "The distance to the next band is the least at one k-point, among the states within 0.1 eV of the edge.", "The remaining notes are on the crystal's structure and ground state.", "The gap in r²SCAN+rVV10 is typically 20 to 30% too narrow, by our tests."], "structure": {"cell": {"a": 8.283, "c": 5.065}, "sites": [["Se", "8h", 0.1352, 0.207, 0], ["O", "8g", 0.3622, 0.8622, 0.25], ["O", "8h", 0.0586, 0.8278, 0]], "relaxed_in": "r²SCAN+rVV10", "starting_structure": "a calculated one from the Materials Project"}, "values": {"electron_mass_mₑ": 0.73, "electron_masses_by_direction_mₑ": {"in the ab plane": 1.3, "along c": 0.38}, "electron_density_of_states_mass_mₑ": 1.5, "effective_density_of_conduction_states_at_300_K_per_cm3": 4.5e+19, "conduction_bottom_at": "M", "distance_to_the_next_conduction_band_eV": 0.0, "hole_mass_mₑ": 1.7, "hole_masses_by_direction_mₑ": {"in the ab plane": 1.6, "along c": 2.0}, "hole_density_of_states_mass_mₑ": 2.7, "effective_density_of_valence_states_at_300_K_per_cm3": 1.1e+20, "valence_top_at": "Z", "distance_to_the_next_valence_band_eV": 0.0}, "ground_state": {"method": "r²SCAN+rVV10", "program": "dft", "energy_above_hull_meV_per_atom": 0, "magnetic_order": "none"}, "notes_on_the_results": {"notes": ["Two bands meet at the conduction bottom.", "Two bands meet at the valence top.", "The remaining notes are on the crystal's structure and ground state.", "The crystal's relaxation began in space group Pbam with 24 atoms in the primitive cell, and ended within 0.03 Å of the higher symmetry of space group P4_2/mbc."]}, "run_times": {"this_property": ["r²SCAN+rVV10 single point with band energies, 6 runs (24 atoms, 24 k-points): from 11 s (bands at 39 k-points) to 50 s (bands at 320 k-points) on 16 vCPUs (AMD EPYC), summing to 3.6 min.", "BoltzTraP2, band interpolation and Boltzmann transport (24 atoms, 10 bands, 718 irreducible k-points): 18 s on 4 vCPUs (Intel Xeon).", "Together these used 59 vCPU-minutes."]}}